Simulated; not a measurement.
{"formula": "IrPd2In3", "space_group": "Cmmm", "property": "optical response and colour of a metal", "method": {"name": "r²SCAN", "program": "dft", "known_error": "In our tests on 21 metals, its reflectance near 633 nm missed the measured one by 4 percentage points in the median, but by 19 to 28 in copper, TiN and AuAl₂, and in an earlier test by 38 in VN."}, "notes": ["The spectrum is that of independent particles, without local fields or spin–orbit coupling. The free electrons' damping isn't calculated, but taken as 0.1 eV. The transitions between bands are smeared by 0.1 eV, and their lifetimes, which would smooth peaks and dips, are left out.", "A reflectance is a flat surface's at normal incidence, and the colour is that of its mirror reflection in daylight. They and ε are means over polarisations. The film is free-standing and has that mean ε, and the sunlight is AM1.5G. The sphere is far smaller than the wavelength, and a value for a range is a mean over photon energy.", "The lowest plasmon is taken as the first energy at which ε₁ rises through zero with an ε₂ under 2, or under 5 if that zero is sharp. The strongest peak of energy loss can lie far higher. Over 8 eV ε₁ often grazes zero, so the plasmon can be many eV wide, and another zero could have counted. Its energy hasn't been tested against measurement."], "structure": {"cell": {"a": 4.544, "b": 13.665, "c": 6.66}, "sites": [["Ir", "4i", 0, 0.3336, 0], ["Pd", "2a", 0, 0, 0], ["Pd", "2d", 0, 0, 0.5], ["Pd", "4j", 0, 0.3364, 0.5], ["In", "4l", 0, 0.5, 0.2457], ["In", "8n", 0, 0.1679, 0.2477]], "relaxed_in": "r²SCAN", "starting_structure": "a calculated one from the Alexandria database"}, "values": {"unscreened_plasma_energy_of_free_electrons_eV": 5.24, "least_unscreened_plasma_energy_over_polarisations_eV": 4.82, "polarisation_of_plasmon_and_onset": "along c", "lowest_plasmon_eV": 11.66, "interband_onset_eV": null, "reflectance_percent": {"450 nm": 40, "550 nm": 38, "633 nm": 42, "650 nm": 45}, "permittivity_at_633_nm": {"ε1": -1.3, "ε2": 7.7}, "interband_ε2": {"0.5 eV": 101, "0.75 eV": 32, "1 eV": 15, "1.25 eV": 9.4, "1.5 eV": 7.1, "2 eV": 7.5, "3 eV": 10, "5 eV": 9.0}, "plasmonic_quality_−ε1/ε2_at_633_nm": 0.18, "colour_CIELAB": {"L*": 69, "a*": 1, "b*": -1, "C*": 2}, "sunlight_absorbed_by_an_opaque_piece_percent": 38, "daylight_through_a_10_nm_film_percent": 43, "width_of_hyperbolic_range_eV": 0.0, "absorption_of_a_small_sphere_in_water_um2_per_um3": {"400 to 700 nm": 23, "700 to 1350 nm": 7.5}, "mean_interband_ε2_from_800_to_2500_nm": 25}, "ground_state": {"method": "r²SCAN", "program": "dft", "energy_above_hull_meV_per_atom": 58, "magnetic_order": "none"}, "notes_on_the_results": {"notes": ["The free electrons' plasma energy is 5.24 eV (5.1 along a, 4.8 along b and 5.8 along c). The plasmon is given for light polarised along c, where the crystal conducts best. That polarisation's ε₁ first rises through zero at 2.03 eV, but with an ε₂ of 7.8 that is too damped to count as a plasmon. The lowest zero that is sharp, or has little loss, is the plasmon at 11.66 eV.", "Up to 8 eV, the mean ε₂ of the transitions between bands has local peaks of 11 at 2.5 eV and 9.9 at 6.4 eV. For light polarised along c, the ε₂ of the transitions between bands is already over 1 at 0.3 eV, the lowest energy that is looked at, so no onset is given. A clear window, in which it stays under 1 just above the plasmon, is looked for only where the plasmon lies under 5 eV.", "At 633 nm, depending on the polarisation, it reflects 45% along a, 41% along b and 41% along c, a contrast of 4 points.", "Between 0.5 and 5 eV, a small sphere of it in water absorbs with its most prominent peak at 1.87 eV, where its cross-section for each volume is 27 μm² per μm³ and ε is −2.9 + 6.8i for the polarisation that absorbs most. By 5 eV that cross-section has risen further, to 42. The sphere's plasmon needs ε₁ near −3.5 and a small ε₂.", "From 3.50 eV to 3.83 eV, ε₁ is negative for one polarisation and positive for another, and that is the widest of several such stretches. But to count as hyperbolic it has to be larger in size than ε₂ in both, and no such range is 0.05 eV wide. Within that stretch it comes nearest at 3.68 eV, where ε is 0.82 + 9.3i along a, 0.66 + 8.4i along b and −0.25 + 8.6i along c."]}, "run_times": {"this_property": ["r²SCAN single point with independent-particle optics (12 atoms, 320 k-points, 80-point k-mesh for the optics, 187 bands, k·p interpolation between the k-points): 2.1 min on 4 vCPUs (AMD EPYC)."]}}